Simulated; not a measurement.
{"formula": "CuCoS4", "space_group": "P2_1/c", "property": "Bader charges", "method": {"name": "r²SCAN, with Bader's analysis of the density", "program": "our DFT code", "known_error": "In our tests on over 100 crystals, our DFT code's and VASP's mean charges of an element differed by 0.01 e in the median, and by about 0.3 e at most, in perchlorates, where our DFT code's match a calculation with all the electrons."}, "notes": ["A Bader charge is not an oxidation state: in a salt it's usually smaller, and in an alloy it also counts how the atoms share the space.", "Our own script averages the atoms' charges, and gives any maximum of the density on a bond between two like atoms of a non-metal or metalloid to those atoms.", "Electrons between the atoms, as in an electride, count as an atom's unless the density has a maximum there.", "The remaining notes are on the crystal's structure and ground state.", "Without a U, r²SCAN can turn an insulating sulfide or selenide with moments into a metal, as r²SCAN did GaV₄S₈ in our tests, though most such metals had no gap in HSE06 either.", "r²SCAN can give a metal moments that are too large, or that the real one lacks, and can choose the wrong order."], "caution": "The crystal's structure or ground state is in some doubt; see the notes after the results.", "values": {"mean_charges_e": {"Cu": 0.66, "Co": 0.76, "S": -0.35}, "mean_basin_volumes_Å3": {"Cu": 10.8, "Co": 9.8, "S": 17.3}}, "structure": {"cell": {"a": 5.747, "b": 5.586, "c": 5.602, "beta": 91.03}, "sites": [["Cu", "2a", 0, 0, 0], ["Co", "2d", 0.5, 0, 0.5], ["S", "4e", 0.1129, 0.0987, 0.3998], ["S", "4e", 0.4083, 0.6153, 0.3843]], "relaxed_in": "r²SCAN", "starting_structure": "a calculated one from the Materials Project"}, "ground_state": {"method": "r²SCAN", "program": "our DFT code", "energy_above_hull_meV_per_atom": 35, "magnetic_order": "ferromagnetic", "kind_of_order_is_decided_in_this_method": false}, "notes_on_the_results": {"notes": ["The remaining notes are on the crystal's structure and ground state.", "The magnetic order is undecided, since the lowest states are too close to rank with confidence."]}, "run_times": {"this_property": ["Our DFT code, r²SCAN single point with Bader charges (12 atoms, 576 k-points, spin-polarised): 84 s on 16 vCPUs (AMD EPYC)."]}}